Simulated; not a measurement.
{"formula": "TeSe5", "space_group": "C2", "property": "Seebeck coefficient against doping and temperature", "of": {"carriers": "holes"}, "method": {"name": "Boltzmann equation at a constant relaxation time, on HSE06's bands with spin–orbit coupling, as our own script fitted them to its levels and r²SCAN's", "program": "The DFT code and BoltzTraP2 26.3.1", "known_error": "In our tests on 16 doped crystals with gaps under 1 eV in r²SCAN, it missed 66 measured coefficients by 20 μV/K in the median, and nine in ten by under 70. Our checks add no k-points between the lines that a note describes, so a value can occasionally be off by several times what they show, above all where many bands cross near an edge, as in a supercell."}, "notes": ["Each mass is that of one parabolic band with as many holes and the same conductivity or Seebeck coefficient.", "The values without an axis are for grains of all orientations side by side. In so low a symmetry the axes are the conductivity's principal ones, which are found anew at each doping and temperature.", "While one sign of carrier conducts, the coefficient depends on how the relaxation time changes with energy, and not on its length. The second set of values has scattering in proportion to the density of states, which in doped crystals missed measurements by more, nearly always falling short, and sometimes had the wrong sign.", "The highest power factor is sought among the dopings of 10¹⁷ to 10²¹ per cm³ that give the coefficient the carriers' own sign, and leave the Fermi level within 0.5 eV of the gap.", "Doping only moves the Fermi level in the static crystal's bands, which is crude at 10²¹ per cm³. Phonon drag and polarons are left out, and whether the crystal can be so doped or so heated isn't calculated.", "The remaining notes are on the crystal's structure and ground state.", "Without spin–orbit coupling, a narrow gap in r²SCAN+rVV10 of a compound of Sb, Te, Hg or Tl can be too wide as well as too narrow."], "values": {"net_doping_per_cm3": [1e+18, 1e+19, 1e+20, 1e+21], "seebeck_coefficient_microvolt_per_K": {"300 K": [596, 399, 210, 51], "600 K": [674, 476, 279, 91], "900 K": [709, 512, 314, 120]}, "seebeck_coefficient_with_scattering_by_density_of_states_microvolt_per_K": {"300 K": [542, 345, 162, 45], "600 K": [639, 441, 248, 76], "900 K": [667, 484, 288, 99]}, "seebeck_coefficient_by_axis_microvolt_per_K": {"best conducting": {"300 K": [603, 406, 217, 52], "600 K": [679, 481, 284, 92], "900 K": [712, 515, 317, 120]}, "second": {"300 K": [588, 391, 202, 50], "600 K": [668, 470, 274, 90], "900 K": [705, 509, 311, 120]}, "third": {"300 K": [588, 390, 202, 50], "600 K": [669, 470, 274, 91], "900 K": [706, 510, 312, 121]}}, "conductivity_over_relaxation_time_1e18_per_ohm_m_s": {"300 K": [0.071, 0.71, 7.2, 70], "600 K": [0.071, 0.71, 7.1, 66], "900 K": [0.067, 0.67, 6.7, 62]}, "conductivity_over_relaxation_time_by_axis_1e18_per_ohm_m_s": {"best conducting": {"300 K": [0.11, 1.1, 11, 120], "600 K": [0.12, 1.2, 12, 110], "900 K": [0.11, 1.1, 11, 110]}, "second": {"300 K": [0.052, 0.52, 5.2, 46], "600 K": [0.049, 0.49, 4.9, 44], "900 K": [0.046, 0.46, 4.5, 41]}, "third": {"300 K": [0.049, 0.49, 4.9, 44], "600 K": [0.046, 0.46, 4.6, 41], "900 K": [0.043, 0.43, 4.3, 39]}}, "undoped_seebeck_coefficient_microvolt_per_K": {"600 K": -133, "900 K": 32}, "undoped_seebeck_coefficient_with_scattering_by_density_of_states_microvolt_per_K": {"600 K": -988, "900 K": -593}, "undoped_seebeck_coefficient_by_axis_microvolt_per_K": {"best conducting": {"600 K": -78, "900 K": 85}, "second": {"600 K": -192, "900 K": -17}, "third": {"600 K": -194, "900 K": -38}}, "undoped_conductivity_over_relaxation_time_1e18_per_ohm_m_s": {"600 K": 3.5e-05, "900 K": 0.0043}, "undoped_conductivity_over_relaxation_time_by_axis_1e18_per_ohm_m_s": {"best conducting": {"600 K": 5.5e-05, "900 K": 0.0069}, "second": {"600 K": 2.6e-05, "900 K": 0.0031}, "third": {"600 K": 2.4e-05, "900 K": 0.003}}, "undoped_carriers_of_each_sign_per_cm3": {"600 K": 200000000000000.0, "900 K": 3.1e+16}, "fermi_level_below_the_valence_band_top_eV": {"300 K": [-0.11, -0.05, 0.02, 0.17], "600 K": [-0.28, -0.16, -0.03, 0.16], "900 K": [-0.46, -0.28, -0.1, 0.14]}, "conductivity_mass_in_electron_masses": {"300 K": [0.4, 0.4, 0.39, 0.4], "600 K": [0.4, 0.4, 0.4, 0.43], "900 K": [0.42, 0.42, 0.42, 0.46]}, "seebeck_mass_in_electron_masses": {"300 K": [2.2, 2.2, 2.3, 1.7], "600 K": [2.0, 2.0, 2.0, 1.6], "900 K": [1.8, 1.8, 1.8, 1.5]}, "highest_power_factor_over_relaxation_time_1e10_W_per_m_K2_s": {"300 K": 37, "600 K": 75, "900 K": 100}, "doping_at_that_power_factor_per_cm3": {"300 K": 3e+20, "600 K": 4e+20, "900 K": 5e+20}, "seebeck_coefficient_at_that_power_factor_microvolt_per_K": {"300 K": 137, "600 K": 167, "900 K": 177}, "gap_of_these_bands_eV": 1.3}, "structure": {"cell": {"a": 7.542, "b": 4.278, "c": 10.382, "beta": 90.66}, "sites": [["Te", "2a", 0, 0, 0], ["Se", "2b", 0, 0.9516, 0.5], ["Se", "4c", 0.1146, 0.6126, 0.3391], ["Se", "4c", 0.1149, 0.6164, 0.824]], "relaxed_in": "r²SCAN+rVV10", "starting_structure": "a calculated one, made by putting other elements into a structure from the Materials Project or the Crystallography Open Database and relaxing it with the learned potential PET-OMat"}, "ground_state": {"method": "r²SCAN+rVV10", "program": "dft", "energy_above_hull_meV_per_atom": 1, "magnetic_order": "none"}, "notes_on_the_results": {"notes": ["The bands are r²SCAN's, corrected by a fit to HSE06's own levels at 52 k-points. Near the edges the fit misses a point that is left out of it by about 5 meV, on average.", "The bands have a gap of 1.30 eV.", "Within 0.3 eV of their top, the valence bands have maxima at a point near k = (0.98, 0.29, 0.14) (2 valleys, with one spin), at a point near k = (0.98, 0.29, 0.14) (2 valleys, with one spin, 0.01 eV lower), at a point near k = (0.8, 0.39, −0.03) (2 valleys, with one spin, 0.07 eV lower), at a point near k = (1, 0.17, 0) (2 valleys, with one spin, 0.07 eV lower) and further off at other points. Here k is in the reciprocal axes of the conventional cell. Valleys with a barrier of under 15 meV between them count as one. Where the coupling parts the spins, a valley that is named for a point may lie beside it. Where two bands cross, the interpolation can make the crossing look like a valley.", "The sums count the calculated bands' states within 1.2 eV of the band edges, with BoltzTraP2's limit on the Fermi function's argument (fd._FD_XMAX) set to 60. For the second set, our script finds the mean squared velocity at each energy in bins of 0.005 meV, on up to eight randomly shifted k-meshes.", "BoltzTraP2 interpolated the bands from 4,756 k-points that symmetry leaves distinct, and misses further points near the edges by about 3 meV. The crystal's lattice planes lie up to 10.4 Å apart, so each k-point near a band edge was put on a line of 16 across the zone, at right angles to those planes. As a check, the sums were repeated with lines of half as many, and with a Fourier series that is smoother from one line to the next, each time with other random shifts. That changes the given tables of Seebeck coefficients and conductivities by 4% or less, with a coefficient's size taken as at least 86 μV/K and at most 500.", "At 900 K and light doping, the undoped crystal's own electrons and holes shrink the second set's values. Those values then hang on the gap.", "The undoped values hang on the gap, and the coefficient above all on the assumption that electrons and holes have the same relaxation time. At 900 K the two sets disagree even in its sign, so the bands alone don't settle it. At 600 and 900 K they hold only for a perfect crystal, since a real one's defects can outnumber so few carriers. At 300 K so few carriers cross the gap that they aren't given.", "The remaining notes are on the crystal's structure and ground state.", "The crystal's relaxation began in space group P1 with 6 atoms in the primitive cell, and ended within 0.03 Å of the higher symmetry of space group C2."]}, "run_times": {"this_property": ["r²SCAN single point, 2 runs (6 atoms): 14 s (60 k-points) and 28 s (252 k-points) on 4 vCPUs (Intel Xeon).", "r²SCAN single point with band energies, 4 runs (6 atoms, 60 k-points): from 8 s (bands at 15 k-points) to 53 s (bands at 166 k-points) on 4 vCPUs, summing to 93 s.", "r²SCAN+SOC single point with band energies, 38 runs (6 atoms, 60 k-points): from 12 s (bands at 14 k-points) to 2.2 min (bands at 141 k-points) on 16 vCPUs, summing to 40 min.", "Gaussian-process model of a hybrid's correction to the bands, 3 runs: 2 s each on 4 vCPUs (AMD EPYC), summing to 6 s.", "HSE06+SOC single point with band energies, 2 runs (6 atoms, 24 k-points, light settings): 2.4 min (bands at 17 k-points) and 3.1 min (bands at 21 k-points) on 16 vCPUs (AMD EPYC).", "BoltzTraP2, band interpolation and Boltzmann transport, 2 runs (6 atoms, 18 bands, 4,756 irreducible k-points): 4.2 to 5.3 min each on 16 vCPUs (AMD EPYC).", "BoltzTraP2, band interpolation and Boltzmann transport (6 atoms, 18 bands, 2,380 irreducible k-points): 1.8 min on 4 vCPUs (AMD EPYC).", "BoltzTraP2, band interpolation and search for valleys (6 atoms, 18 bands, 668 irreducible k-points): 12 s on 4 vCPUs (AMD EPYC).", "Together these used 15 vCPU-hours."]}}